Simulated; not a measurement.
{"formula": "Cs2AgVS4", "space_group": "Fddd", "property": "an insulator's quasiparticle gap, with spin–orbit coupling", "method": {"name": "G₀W₀ with spin–orbit coupling, starting from the crystal as relaxed in r²SCAN+rVV10", "program": "dft", "run_in": "G₀W₀ with spin–orbit coupling", "as_run": ["G₀W₀ from r²SCAN, by the DFT code, on the structure that r²SCAN+rVV10 relaxed in the DFT code, with the screening's full dependence on frequency and without phonons. Each band edge is then moved as spin–orbit coupling moves it in r²SCAN."], "by_quantity": ["band gap, least direct gap: G₀W₀ from r²SCAN, plus r²SCAN's shift by spin–orbit coupling"], "in_general": "One step of many-body perturbation theory corrects the band edges, usually r²SCAN's. With elements beyond Ni, each then moves as spin–orbit coupling moves it in r²SCAN. Excitons and phonons are left out. On 23 heavy-atom crystals it missed measured gaps by 0.2 eV on average and 0.9 at worst, mostly too wide. Beyond those, CsF's was 0.8 too narrow. Copper's filled d levels make gaps about 1 eV too narrow, probably partly because our basis is incomplete. The DFT code calculates the quasiparticle levels, and r²SCAN's with and without the coupling. Our own scripts extrapolate the first in plane waves and k-points, interpolate them onto the crystal's denser bands, and add the coupling's effect.", "caveats": ["No parameter was fitted to measurement, but r²SCAN is G₀W₀'s usual start here because it came nearest to measured gaps in tests, which may have included this crystal."]}, "notes": ["G₀W₀ from r²SCAN, by the DFT code, on the structure that r²SCAN+rVV10 relaxed in the DFT code, with the screening's full dependence on frequency and without phonons. Each band edge is then moved as spin–orbit coupling moves it in r²SCAN."], "caution": "Some of these results are doubtful; see the notes after them.", "structure": {"origin_choice": 2, "cell": {"a": 5.812, "b": 13.916, "c": 23.981}, "sites": [["Cs", "16g", 0.125, 0.125, 0.4448], ["Ag", "8a", 0.125, 0.125, 0.125], ["V", "8b", 0.125, 0.125, 0.625], ["S", "32h", 0.0799, 0.2823, 0.9283]], "relaxed_in": "r²SCAN+rVV10", "starting_structure": "a measured one from the Crystallography Open Database"}, "values": {"band_gap_by_G₀W₀_plus_r²SCAN's_shift_by_spin–orbit_coupling_in_eV": 2.89, "least_direct_gap_by_G₀W₀_plus_r²SCAN's_shift_by_spin–orbit_coupling_in_eV": 3.04, "excess_of_the_least_direct_gap_over_the_band_gap_by_G₀W₀_plus_r²SCAN's_shift_by_spin–orbit_coupling_in_eV": 0.15}, "notes_on_the_results": {"notes": ["Band gap in G₀W₀, with spin–orbit coupling: 2.89 eV, indirect, from a point near k = (0.52, 0, 0.05) to Γ. The least direct gap is 3.04 eV, at a point near k = (0.48, 0.03, 0.02). Here k is in the reciprocal axes of the conventional cell. Without the coupling the band gap is 2.89 eV. The steps and the error that follow are of that gap.", "In r²SCAN without rVV10, G₀W₀'s two edge states lie 1.63 eV apart. With bare exact exchange in place of r²SCAN's exchange and correlation they would lie 10.8 eV apart, so screening takes back 7.9 eV. The quasiparticles' weights Z are 0.75 at the top and 0.71 at the bottom.", "Convergence: 15 k-points, with the screening and the empty bands cut off at 100 eV, give an unconverged 3.18 eV. Extrapolating the mesh, from 5 and 15 points, changes that by −0.01 eV. Extrapolating the basis, by runs with harder PAW files and cutoffs of up to 260 eV on a coarser mesh, and by a remainder that is fitted to higher cutoffs in small cells, changes it by −0.28 eV. An edge lies between the mesh's points, where the correction is interpolated. The numerical error is about ±0.08 eV, mostly from the basis."], "on_the_method": {"caveats": ["An edge lies between the mesh's points, where the correction is interpolated. The numerical error is about ±0.08 eV, mostly from the basis."], "uncertainty_of_the_calculation": {"band gap": "0.08 eV"}}}, "run_times": {"this_calculation": ["G₀W₀@r²SCAN quasiparticle energies with their ground state, 3 runs (16 atoms): from 23 s (3 k-points, 1,175 bands, 100 eV screening cutoff) to 73 s (3 k-points, 1,259 bands, 105 eV screening cutoff) on 4 vCPUs (AMD EPYC), summing to 2.1 min.", "G₀W₀@r²SCAN quasiparticle energies with their ground state, 2 runs (16 atoms): 22 s (15 k-points, 1,175 bands, 100 eV screening cutoff) and 60 s (3 k-points, 2,408 bands, 165 eV screening cutoff) on 16 vCPUs (AMD EPYC).", "G₀W₀@r²SCAN quasiparticle energies with their ground state (16 atoms, 3 k-points, 4,690 bands, 260 eV screening cutoff): 94 s on 60 vCPUs (AMD EPYC).", "r²SCAN+rVV10 single point with band energies, 2 runs (16 atoms, 20 k-points): 13 s (bands at 3 k-points) and 14 s (bands at 4 k-points) on 4 vCPUs (AMD EPYC).", "r²SCAN single point, 2 runs (16 atoms): 9 s (20 k-points) and 34 s (80 k-points) on 4 vCPUs (AMD EPYC).", "r²SCAN single point with band energies, 3 runs (16 atoms, 20 k-points): from 6 s (bands at 29 k-points) to 7 s (bands at 60 k-points) on 16 vCPUs (AMD EPYC), summing to 20 s.", "r²SCAN single point with band energies (16 atoms, 20 k-points, bands at 3 k-points): 16 s on 4 vCPUs (AMD EPYC).", "r²SCAN+SOC single point with band energies (16 atoms, 20 k-points, with a search for the band edges over many further k-points): 17 s on 16 vCPUs (AMD EPYC).", "Together these used 2.3 vCPU-hours."]}}